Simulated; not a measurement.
{"formula": "Ge5Te4Se", "space_group": "I4/mmm", "property": "phonon spectrum", "method": {"name": "harmonic phonons by finite displacements in r²SCAN+rVV10", "program": "Our DFT code for the forces and phonopy 4.13 for the interpolation, with our own scripts for the force constants and sums", "known_error": "In our tests of r²SCAN, 11 of 136 crystals with a measured structure had an imaginary mode, and in 7 crystals whose lowest mode was at 20i to 73i cm⁻¹, VASP's lay within 9 cm⁻¹ of it."}, "notes": ["The force constants are from frozen waves at 10 distinct wavevectors, on a superlattice that is at least 11 Å across.", "The band gap in r²SCAN+rVV10 is too small for Born charges, so the LO–TO splitting is left out near Γ, and the top of each band of modes may be too low. So may the highest frequency, and any gap between the bands may be too wide or not be real.", "The zone's boundary is listed only where a wave doubles the cell.", "In a metal an imaginary mode can depend on the functional: in our test on a compound without moments, one of about 70i cm⁻¹ in r²SCAN was a real 75 in PBEsol.", "The k-points can move a metal's low modes far: in our tests a denser mesh raised one by half in one metal, and made a large imaginary one real in another.", "A negative frequency is an imaginary one.", "Wavevectors q are in the reciprocal axes of the conventional cell.", "The values leave out spin–orbit coupling."], "caution": "Some of these results are doubtful; see the notes after them.", "structure": {"cell": {"a": 4.158, "c": 29.33}, "sites": [["Ge", "2a", 0, 0, 0], ["Ge", "4e", 0, 0, 0.2013], ["Ge", "4e", 0, 0, 0.4046], ["Te", "4e", 0, 0, 0.0994], ["Te", "4e", 0, 0, 0.3012], ["Se", "2b", 0, 0, 0.5]], "relaxed_in": "r²SCAN+rVV10", "starting_structure": "a calculated one from the Materials Project"}, "values": {"has_imaginary_modes": true, "most_imaginary_frequency_cm-1": -118, "most_imaginary_at": "Γ", "highest_frequency_cm-1": 177, "optical_frequencies_at_gamma_cm-1": [-118, -118, -104, -81, -81, -26, -26, -19, -19, 13, 13, 45, 45, 46, 46, 69, 69, 74, 74, 76, 77, 93, 98, 99, 104, 133, 159], "frequencies_at_zone_boundary_cm-1": {"q = (0, 0, 1)": [-113, -113, -76, -76, -45, -45, -24, 10, 10, 17, 17, 24, 24, 25, 25, 54, 58, 62, 62, 62, 62, 75, 75, 89, 106, 111, 114, 120, 141, 165], "q = (1/2, 1/2, 0)": [-109, -109, -52, 23, 30, 38, 45, 49, 51, 54, 54, 65, 68, 80, 82, 82, 83, 85, 85, 86, 88, 90, 91, 92, 92, 93, 103, 114, 117, 134], "q = (1/2, 0, 1/2)": [37, 42, 60, 72, 74, 88, 93, 95, 97, 107, 107, 112, 112, 113, 114, 115, 116, 116, 117, 117, 119, 119, 123, 124, 128, 139, 156, 161, 167, 177]}, "dispersion_cm-1": {"(ζ, 0, 0)": {"ζ = 0": [-118, -118, -104, -81, -81, -26, -26, -19, -19, 0, 0, 0, 13, 13, 45, 45, 46, 46, 69, 69, 74, 74, 76, 77, 93, 98, 99, 104, 133, 159], "ζ = 1/2": [21, 42, 66, 66, 82, 83, 90, 97, 101, 106, 108, 109, 112, 112, 112, 114, 116, 116, 117, 119, 119, 120, 122, 125, 127, 139, 156, 161, 166, 177], "ζ = 1": [-113, -113, -76, -76, -45, -45, -24, 10, 10, 17, 17, 24, 24, 25, 25, 54, 58, 62, 62, 62, 62, 75, 75, 89, 106, 111, 114, 120, 141, 165]}, "(ζ, ζ, 0)": {"ζ = 0": [-118, -118, -104, -81, -81, -26, -26, -19, -19, 0, 0, 0, 13, 13, 45, 45, 46, 46, 69, 69, 74, 74, 76, 77, 93, 98, 99, 104, 133, 159], "ζ = 1/4": [-103, -52, 29, 50, 50, 52, 55, 56, 59, 72, 73, 78, 81, 82, 84, 90, 95, 99, 103, 109, 113, 116, 116, 117, 121, 122, 132, 136, 147, 161], "ζ = 1/2": [-109, -109, -52, 23, 30, 38, 45, 49, 51, 54, 54, 65, 68, 80, 82, 82, 83, 85, 85, 86, 88, 90, 91, 92, 92, 93, 103, 114, 117, 134]}, "(0, 0, ζ)": {"ζ = 0": [-118, -118, -104, -81, -81, -26, -26, -19, -19, 0, 0, 0, 13, 13, 45, 45, 46, 46, 69, 69, 74, 74, 76, 77, 93, 98, 99, 104, 133, 159], "ζ = 1/2": [-115, -115, -78, -78, -37, -37, 10, 10, 11, 11, 18, 18, 27, 35, 35, 37, 55, 55, 67, 67, 75, 75, 78, 91, 98, 104, 110, 124, 132, 163], "ζ = 1": [-113, -113, -76, -76, -45, -45, -24, 10, 10, 17, 17, 24, 24, 25, 25, 54, 58, 62, 62, 62, 62, 75, 75, 89, 106, 111, 114, 120, 141, 165]}}, "density_of_states": {"bin_width_cm-1": 10, "percent_of_modes": [0, 1, 1, 2, 3, 5, 6, 9, 12, 12, 12, 13, 5, 4, 3, 2, 2, 0], "percent_imaginary": 7.6}, "mean_frequency_cm-1": null, "zero_point_energy_meV_per_atom": null, "vibrational_entropy_J_per_K_mol_atoms": null, "isochoric_heat_capacity_J_per_K_mol_atoms": null}, "ground_state": {"method": "r²SCAN+rVV10", "program": "our DFT code", "energy_above_hull_meV_per_atom": 70, "magnetic_order": "none"}, "notes_on_the_results": {"notes": ["With so small a gap the electrons are smeared by 0.15 eV, as a metal's are, which can put some of them across it.", "There are imaginary modes at 8 of the 10 wavevectors that were calculated. The lowest calculated mode is 118i cm⁻¹ at Γ. It has 60% of its kinetic energy on Ge and 30% on Se, and moves the atoms mostly perpendicular to c. Ge moves furthest. So the crystal, as calculated, would distort at 0 K, unless zero-point motion prevents it. Heat can make such a structure stable, which harmonic phonons can't show.", "The sums over the modes don't count as values, since they need every mode to be real. With every imaginary mode, which is 7.6% of all, taken as a real one of the same size, the sums over the zone give a mean frequency of 91 cm⁻¹, a zero-point energy of 17.0 meV per atom, and at 298 K an entropy of 47.6 and a heat capacity of 24.5 J/(K·mol of atoms).", "It's calculated as a metal, without LO–TO splitting, so if the real crystal has a gap, the top of each band of modes may be too low.", "The dispersion's lines are in the reciprocal axes of the conventional cell, and run from Γ up to the wave that doubles the primitive cell. Without the LO–TO splitting, its longitudinal modes may be too low at ζ = 0, and any interpolated point is less sure.", "The remaining notes are on the crystal's structure and ground state.", "In r²SCAN+rVV10, a gap as narrow as this crystal's is often half the real one, or less."]}, "run_times": {"this_property": ["Our DFT code, r²SCAN+rVV10 single point, 13 runs (10 atoms, 576 k-points): 44 s to 4.2 min each on 4 vCPUs, summing to 33 min.", "Our DFT code, r²SCAN+rVV10 single point, 45 runs: from 70 s (20 atoms, 288 k-points) to 7.0 min (40 atoms, 144 k-points) on 16 vCPUs, summing to 2.1 h.", "Our DFT code, r²SCAN+rVV10 single point, 11 runs: from 6 s (20 atoms, 288 k-points) to 8 s (40 atoms, 144 k-points) on one H100 GPU, summing to 78 s.", "phonopy, phonon spectrum and thermal properties from given force constants (10 atoms): 2 s on 4 vCPUs (Intel Xeon).", "phonopy, phonon density of states from given force constants (10 atoms): 1 s on 4 vCPUs (Intel Xeon).", "phonopy, phonon dispersion from given force constants (10 atoms): 2 s on 4 vCPUs (AMD EPYC).", "Together these used 35 vCPU-hours and 78 s of an H100."]}}